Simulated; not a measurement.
{"subject": "Diffusion of W in place of Al, with one Al vacancy, along the Σ5 (310)[001] symmetric tilt boundary of IrAl (CsCl type)", "series": ["Vacancies, alone or with a guest, diffusing along the Σ5 (310)[001] symmetric tilt boundary of IrAl (CsCl type), in which the moving element changes", "Diffusion of W in place of Al, with one Al vacancy, along grain boundaries of IrAl (CsCl type), in which the boundary changes"], "method": "Plane-wave PAW r²SCAN, at a cutoff of 570 eV, with no spin–orbit coupling, zero-point energy, tunnelling or entropy. The periodic cell has 156 sites and one defect, 9.0 Å from its images. Its size is fixed, as are the atoms at its second boundary, 12.8 Å away. The perfect crystal's cell has 128 sites, and meshes that are about as dense. A learned potential proposed the defect's forms and the hops between them, some of several atoms at once, within about 4.5 Å of the boundary. An optimiser of ours then relaxed on r²SCAN's forces the forms that might be lowest, and the forms and saddles of the lowest routes, aiming at 0.03 eV/Å, on 4 k-points and with a Gaussian smearing of 0.25 eV. Those runs had no spin. It passed by those of the host's hops that the potential, corrected by the case's DFT results, put about 0.3 eV or more under their route's top. For some lesser hop it found only a path that stays under the route's top, and no saddle. Hops in which atoms pass from site to site in a ring round the cell, or that take an antisite about half its width from the rest of the defect, were left out. Each relaxed hop was traced from end to end, in steps that move no atom by more than about 1 Å, so a short one may have no points but its ends and its top. No frequencies were calculated. Each energy is a single point on 26 k-points, with a search for lower electronic states, extrapolated from a smearing of 0.15 eV. There the program solves a few k-points and interpolates to the rest, and the search's trials take a coarser mesh. The other methods are such single points on r²SCAN's deciding structures, on 26 k-points, scaled to their own volume of IrAl: PBEsol (330 eV, lengths × 0.9984) and RPBE (330 eV, lengths × 1.0128). Lengths, charges and moments are r²SCAN's. A route is a chain of hops that carries W on without end, at least partly along the named direction, and its migration barrier is its highest point over that defect's lowest form. A guest and its vacancy or extra atom travel together, within about half the cell's width, so routes on which they part are left out. Of the host's atoms only Al was sent from site to site, so forms and routes with antisites weren't sought, though any that turned up count. They could raise or lower the barrier. Each migration barrier counts from the lowest state in its own cell, so where the boundary binds the mover it can have a higher one than the crystal and still carry more.", "known_errors": "In random cases without a gap, a second search, twice as hard and on another potential, changed the easiest direction's value by 0.03 eV on average (2% of the mean value), and by over 0.1 eV in 4 of 32, and the other direction's by 0.02 eV on average (1% of the mean value), and by over 0.1 eV in 3 of 32. In tests, mostly of metals' grain boundaries, a new search in a cell of about twice the area changed the easiest direction's value by 0.15 eV on average (8% of the mean value), and by over 0.1 eV in 7 of 12, and the other direction's by 0.13 eV on average (6% of the mean value), and by over 0.1 eV in 3 of 11. One ordered boundary or interface at 0 K isn't a real one, which is more disordered and has many routes. Perfect IrAl is barely stable against vacancies, and in r²SCAN slightly unstable. ", "lab_check": "Too few measurements could be compared to pass or fail our migration barriers in conducting compounds. The mean error of r²SCAN was 1.56 eV for 3 loosely measured activation energies of guests in films of TiN (205% of their size, with all of ours too high). Such measurements disagree widely, and a film may have open gaps between its grains.", "clean_boundary": {"method": "r²SCAN", "crystal": "CsCl type", "sigma": 5, "disorientation_deg": 36.87, "energy_J_m2": 1.369, "excess_volume_A": 0.5, "work_of_separation_J_m2": 3.67, "roomiest_hole_radius_A": 2.25, "roomiest_hole_radius_in_the_bulk_A": 1.67, "repeat_in_coincidence_cells": 1, "found_by": "A search of 1,011 trials on interatomic potentials, ranked by the learned PET-MAD, varied the grains' slide, the boundary's number of atoms and its repeat, at the crystal's composition. r²SCAN relaxed the lowest candidates, and this is the lowest of those that ended soundly, or the simplest that ties with it."}, "doubts": ["Some of these results are doubtful; see the notes after them."], "in_the_perfect_crystal": [{"defect": "W in place of Al, with one Al vacancy", "searched": {"PET-MAD": {"starts": 20, "forms": 5, "paths": 5}, "r²SCAN": {"forms": 3, "paths": 1}}, "forms": [{"form": "A", "W": {"neighbours_A": {"Ir": [2.56, 2.56, 2.56, 2.56, 2.65, 2.65, 2.65, 2.65], "Al": [3.02, 3.02, 3.02, 3.02, 3.11]}, "next_atom_beyond_those_A": 4.16, "Voronoi_volume_A3": 14.0, "from_the_nearest_Al_site_A": 0.08, "Bader_charge_e": 1.27}, "emptiest_Al_site_before_it_was_emptied": {"neighbours_A": {"Ir": [2.59, 2.59, 2.59, 2.59, 2.59, 2.59, 2.59, 2.59], "Al": [2.99, 2.99, 2.99, 2.99, 2.99, 2.99]}, "next_atom_beyond_those_A": 4.23, "Voronoi_volume_A3": 13.4}, "nearest_atom_to_that_site_now_A": 2.59, "W_to_that_A": 2.91, "over_the_lowest_form_eV": {"r²SCAN": 0.0}}], "main_hops": [{"hop": 1, "between_forms": ["A", "A"], "atoms_that_move_A": [["W", 2.83]], "W_at_the_top": {"neighbours_A": {"Ir": [2.27, 2.42, 2.42]}, "next_atom_beyond_those_A": 2.76, "Voronoi_volume_A3": 17.5, "Bader_charge_e": 1.1}, "top_over_its_two_ends_eV": {"r²SCAN": [4.05, 4.05]}, "top_over_the_lowest_form_eV": {"r²SCAN": 4.05}}], "lowest_route_in_any_direction": {"hops_in_a_repeat": 5, "repeat_A": 2.99, "highest_hop": 1, "migration_barrier_eV": {"r²SCAN": 4.05, "PBEsol": 3.97, "RPBE": 3.6}}}], "at_the_boundary": [{"defect": "W in place of Al, with one Al vacancy", "searched": {"PET-MAD": {"starts": 91, "forms": 84, "paths": 170}, "r²SCAN": {"forms": 32, "paths": 16, "further_tops_looked_at": 5}}, "forms": [{"form": "A", "W": {"height_A": 0.03, "neighbours_A": {"Ir": [2.63, 2.66, 2.68, 2.72, 2.85, 2.87, 2.88, 2.88], "Al": [2.8, 2.83, 2.98, 3.04, 3.32, 3.36]}, "next_atom_beyond_those_A": 4.07, "Voronoi_volume_A3": 15.9, "from_the_nearest_Al_site_A": 0.25}, "emptiest_Al_site_before_it_was_emptied": {"height_A": 1.3, "neighbours_A": {"Ir": [2.52, 2.52, 2.55, 2.55, 2.64, 2.64], "Al": [2.6, 2.88, 2.92, 2.99, 2.99, 3.11]}, "next_atom_beyond_those_A": 3.96, "Voronoi_volume_A3": 14.5}, "nearest_atom_to_that_site_now_A": 2.28, "W_to_that_A": 4.13, "over_the_lowest_form_eV": {"r²SCAN": 0.0}}, {"form": "B", "W": {"height_A": 1.16, "neighbours_A": {"Al": [2.5, 2.99, 3.01, 3.06, 3.17], "Ir": [2.5, 2.56, 2.59, 2.65, 2.66, 2.73]}, "next_atom_beyond_those_A": 3.58, "Voronoi_volume_A3": 15.5, "from_the_nearest_Al_site_A": 0.19, "Bader_charge_e": 0.65}, "emptiest_Al_site_before_it_was_emptied": {"height_A": 1.3, "neighbours_A": {"Ir": [2.52, 2.52, 2.55, 2.55, 2.64, 2.64], "Al": [2.6, 2.88, 2.92, 2.99, 2.99, 3.11]}, "next_atom_beyond_those_A": 3.96, "Voronoi_volume_A3": 14.5}, "nearest_atom_to_that_site_now_A": 2.25, "W_to_that_A": 2.9, "over_the_lowest_form_eV": {"r²SCAN": 0.94}}, {"form": "C", "W": {"height_A": 3.85, "neighbours_A": {"Ir": [2.54, 2.54, 2.58, 2.58, 2.67, 2.67, 2.69, 2.69], "Al": [2.97, 3.02, 3.02, 3.08, 3.2]}, "next_atom_beyond_those_A": 4.05, "Voronoi_volume_A3": 14.2, "from_the_nearest_Al_site_A": 0.15, "Bader_charge_e": 1.29}, "emptiest_Al_site_before_it_was_emptied": {"height_A": 1.3, "neighbours_A": {"Ir": [2.52, 2.52, 2.55, 2.55, 2.64, 2.64], "Al": [2.6, 2.88, 2.92, 2.99, 2.99, 3.11]}, "next_atom_beyond_those_A": 3.96, "Voronoi_volume_A3": 14.5}, "nearest_atom_to_that_site_now_A": 2.27, "W_to_that_A": 2.73, "over_the_lowest_form_eV": {"r²SCAN": 0.99}}, {"form": "D", "W": {"height_A": 1.27, "neighbours_A": {"Ir": [2.51, 2.51, 2.59, 2.59, 2.72, 2.72], "Al": [2.55, 2.99, 2.99, 2.99, 3.06]}, "next_atom_beyond_those_A": 3.92, "Voronoi_volume_A3": 15.1, "from_the_nearest_Al_site_A": 0.11, "Bader_charge_e": 0.66}, "emptiest_Al_site_before_it_was_emptied": {"height_A": 4.0, "neighbours_A": {"Ir": [2.58, 2.58, 2.6, 2.6, 2.6, 2.6, 2.64, 2.64], "Al": [2.88, 2.96, 2.99, 2.99, 3.04, 3.04]}, "next_atom_beyond_those_A": 4.15, "Voronoi_volume_A3": 13.5}, "nearest_atom_to_that_site_now_A": 2.58, "W_to_that_A": 2.87, "over_the_lowest_form_eV": {"r²SCAN": 1.56}}], "main_hops": [{"hop": 1, "between_forms": ["B", "B"], "atoms_that_move_A": [["W", 2.8]], "W_at_the_top": {"height_A": 0.81, "neighbours_A": {"Ir": [2.44, 2.46, 2.53], "Al": [2.55, 2.55]}, "next_atom_beyond_those_A": 3.22, "Voronoi_volume_A3": 17.9, "moment_muB": 0.64}, "top_over_its_two_ends_eV": {"r²SCAN": [1.51, 1.51]}, "top_over_the_lowest_form_eV": {"r²SCAN": 2.45}}, {"hop": 2, "between_forms": ["D", "C"], "atoms_that_move_A": [["W", 2.73]], "W_at_the_top": {"height_A": 2.38, "neighbours_A": {"Ir": [2.31, 2.4, 2.47, 2.7], "Al": [2.9]}, "next_atom_beyond_those_A": 2.97, "Voronoi_volume_A3": 17.6, "Bader_charge_e": 0.93, "moment_muB": 0.31}, "top_over_its_two_ends_eV": {"r²SCAN": [2.95, 3.52]}, "top_over_the_lowest_form_eV": {"r²SCAN": 4.51}}], "lowest_route_along_[001]": {"hops_in_a_repeat": 5, "repeat_A": {"[001]": 2.99, "[1-30]": 0.0}, "highest_hop": 1, "migration_barrier_eV": {"r²SCAN": 2.45, "PBEsol": 2.48, "RPBE": 2.23}}, "lowest_route_along_[1-30]": {"hops_in_a_repeat": 25, "repeat_A": {"[001]": 0.0, "[1-30]": 9.47}, "highest_hop": 2, "migration_barrier_eV": {"r²SCAN": 4.51, "PBEsol": 4.34, "RPBE": 3.91}}}], "result": {"in the perfect crystal": {"migration_barrier_eV": {"r²SCAN": 4.05, "PBEsol": 3.97, "RPBE": 3.6}}, "along [001]": {"migration_barrier_eV": {"r²SCAN": 2.45, "PBEsol": 2.48, "RPBE": 2.23}}, "along [1-30]": {"migration_barrier_eV": {"r²SCAN": 4.51, "PBEsol": 4.34, "RPBE": 3.91}}, "easiest_direction_less_the_perfect_crystal_eV": {"r²SCAN": -1.6, "PBEsol": -1.49, "RPBE": -1.37}, "with_the_segregation_energy_counted": {"about": "That difference plus the segregation energy is the change in the activation energy of the flux that this defect carries, while it's dilute and in equilibrium with the perfect crystal. A strongly bound one soon fills its sites, and then gains less. Another defect may carry more.", "easiest_direction_less_the_perfect_crystal_eV": {"r²SCAN": -3.1, "PBEsol": -2.99, "RPBE": -2.66}, "agreement": "The methods agree on the sign. In r²SCAN, PBEsol and RPBE that flux has a lower activation energy along the boundary. They span 0.44 eV, or 14% of the largest."}, "log10_rates": {"about": "The common logarithm of (kT/h) exp(−E/kT), per second, with that migration barrier as E. The prefactor is assumed, and entropies and correlation are left out, so it may be off by a few powers of ten. It's for a defect that is already there.", "at_100_C": {"easiest direction": {"r²SCAN": -20.2, "PBEsol": -20.6, "RPBE": -17.2, "spread": 3.4}, "perfect crystal": {"r²SCAN": -41.8, "PBEsol": -40.7, "RPBE": -35.7, "spread": 6.1}}, "at_400_C": {"easiest direction": {"r²SCAN": -5.2, "PBEsol": -5.4, "RPBE": -3.5, "spread": 1.9}, "perfect crystal": {"r²SCAN": -17.2, "PBEsol": -16.6, "RPBE": -13.8, "spread": 3.4}}}}, "structures": {"of": "W in place of Al, with one Al vacancy, at the boundary, relaxed in r²SCAN", "cell_A": [[8.9808, 0.0, 0.0], [0.0, 9.4666, 0.0], [0.0, 0.0, 25.6128]], "boundary_at_z_A": 12.81, "symbols": "Ir Ir Ir Ir Ir Ir Ir Ir Ir Al Al Al Al Al Al Al Al Al Al Al Al Al Al Al Ir Ir Ir Ir Ir Ir Ir Ir Ir Ir Ir Ir Ir Ir Ir Ir Ir Ir Ir Ir Ir Ir Ir Ir Ir Ir Ir Ir Ir Ir Ir Ir Ir Ir Ir Ir Ir Ir Ir Ir Ir Ir Ir Ir Ir Ir Ir Ir Ir Ir Ir Ir Ir Ir Ir Ir Ir Ir Ir Ir Ir Ir Ir Ir Ir Ir Ir Ir Ir Al Al Al Al Al Al Al Al Al Al Al Al Al Al Al Al Al Al Al Al Al Al Al Al Al Al Al Al Al Al Al Al Al Al Al Al Al Al Al Al Al Al Al Al Al Al Al Al Al Al Al Al Al Al Al Al Al Al Al Al Al W", "lowest_form_A": [[0.0, 9.08, 0.0], [0.0, 6.04, 1.29], [0.0, 6.04, 24.32], [2.99, 9.08, 0.0], [2.99, 6.04, 1.29], [2.99, 6.04, 24.32], [5.99, 9.08, 0.0], [5.99, 6.04, 1.29], [5.99, 6.04, 24.32], [1.5, 4.19, 0.0], [1.5, 1.36, 1.3], [1.5, 7.98, 1.96], [1.5, 7.98, 23.66], [1.5, 1.36, 24.31], [4.49, 4.19, 0.0], [4.49, 1.36, 1.3], [4.49, 7.98, 1.96], [4.49, 7.98, 23.66], [4.49, 1.36, 24.31], [7.48, 4.19, 0.0], [7.48, 1.36, 1.3], [7.48, 7.98, 1.96], [7.48, 7.98, 23.66], [7.48, 1.36, 24.31], [0.0, 3.26, 2.1], [0.0, 0.39, 3.09], [0.0, 7.09, 4.06], [0.0, 4.24, 5.01], [0.0, 1.4, 5.93], [0.0, 8.06, 6.92], [-0.01, 5.22, 7.82], [0.0, 2.36, 8.78], [0.02, 9.03, 9.78], [0.0, 6.16, 10.68], [0.02, 3.43, 11.51], [-0.01, 0.45, 12.81], [0.02, 3.47, 14.09], [-0.01, 6.18, 14.92], [0.01, 9.06, 15.86], [-0.0, 2.38, 16.84], [-0.01, 5.24, 17.79], [0.0, 8.07, 18.69], [0.0, 1.42, 19.68], [-0.0, 4.25, 20.6], [0.0, 7.1, 21.55], [0.0, 0.4, 22.52], [0.0, 3.26, 23.51], [2.99, 3.26, 2.1], [2.99, 0.39, 3.09], [2.99, 7.09, 4.05], [2.99, 4.24, 5.0], [3.0, 1.4, 5.92], [3.0, 8.05, 6.91], [3.01, 5.22, 7.8], [3.0, 2.36, 8.77], [3.0, 9.03, 9.76], [2.99, 6.1, 10.67], [2.98, 3.39, 11.52], [2.97, 0.56, 12.86], [2.98, 3.46, 14.1], [3.01, 6.19, 14.9], [3.0, 9.05, 15.83], [3.0, 2.39, 16.84], [3.0, 5.25, 17.79], [3.0, 8.07, 18.69], [2.99, 1.42, 19.69], [2.99, 4.25, 20.6], [2.99, 7.1, 21.55], [2.99, 0.4, 22.52], [2.99, 3.26, 23.51], [5.99, 3.26, 2.1], [5.99, 0.39, 3.09], [5.99, 7.09, 4.05], [5.99, 4.24, 5.0], [5.99, 1.4, 5.92], [5.98, 8.05, 6.91], [5.98, 5.22, 7.81], [5.98, 2.37, 8.76], [5.97, 9.05, 9.76], [6.01, 6.15, 10.72], [5.98, 3.36, 11.52], [6.02, 0.5, 12.85], [5.98, 3.43, 14.09], [5.96, 6.24, 14.83], [5.97, 9.07, 15.84], [5.98, 2.39, 16.84], [5.99, 5.24, 17.78], [5.98, 8.07, 18.69], [5.99, 1.42, 19.69], [5.99, 4.25, 20.61], [5.99, 7.1, 21.55], [5.99, 0.4, 22.52], [5.99, 3.26, 23.51], [1.5, 5.18, 3.09], [1.5, 2.35, 4.01], [1.5, 8.95, 5.0], [1.5, 6.16, 5.93], [1.5, 3.3, 6.91], [1.52, 0.48, 7.88], [1.52, 7.1, 8.82], [1.51, 4.27, 9.71], [1.51, 1.44, 10.85], [1.59, 8.05, 11.56], [1.5, 8.07, 14.02], [1.49, 1.5, 14.75], [1.5, 4.3, 15.9], [1.51, 7.13, 16.78], [1.51, 0.51, 17.75], [1.5, 3.32, 18.7], [1.5, 6.17, 19.68], [1.5, 8.97, 20.61], [1.5, 2.36, 21.6], [1.5, 5.18, 22.52], [4.49, 5.18, 3.09], [4.49, 2.35, 4.01], [4.49, 8.96, 5.0], [4.49, 6.16, 5.92], [4.49, 3.3, 6.9], [4.49, 0.49, 7.86], [4.51, 7.13, 8.89], [4.5, 4.26, 9.73], [4.48, 1.39, 10.89], [4.49, 5.26, 12.75], [4.48, 8.14, 13.78], [4.49, 1.49, 14.76], [4.5, 4.3, 15.88], [4.51, 7.14, 16.77], [4.49, 0.51, 17.75], [4.49, 3.32, 18.71], [4.49, 6.17, 19.69], [4.49, 8.97, 20.61], [4.49, 2.36, 21.6], [4.49, 5.18, 22.52], [7.48, 5.18, 3.09], [7.49, 2.35, 4.01], [7.48, 8.95, 5.0], [7.48, 6.16, 5.93], [7.48, 3.3, 6.91], [7.47, 0.48, 7.89], [7.46, 7.11, 8.82], [7.46, 4.28, 9.74], [7.49, 1.46, 10.84], [7.42, 8.11, 11.51], [7.48, 5.26, 12.78], [7.49, 8.14, 14.08], [7.49, 1.5, 14.75], [7.47, 4.31, 15.87], [7.46, 7.13, 16.78], [7.48, 0.51, 17.75], [7.48, 3.32, 18.71], [7.48, 6.17, 19.68], [7.48, 8.97, 20.61], [7.48, 2.36, 21.6], [7.48, 5.18, 22.52], [1.52, 5.53, 12.78]], "top_of_the_easiest_route_A": [[0.0, 9.08, 0.0], [0.0, 6.04, 1.29], [0.0, 6.04, 24.32], [2.99, 9.08, 0.0], [2.99, 6.04, 1.29], [2.99, 6.04, 24.32], [5.99, 9.08, 0.0], [5.99, 6.04, 1.29], [5.99, 6.04, 24.32], [1.5, 4.19, 0.0], [1.5, 1.36, 1.3], [1.5, 7.98, 1.96], [1.5, 7.98, 23.66], [1.5, 1.36, 24.31], [4.49, 4.19, 0.0], [4.49, 1.36, 1.3], [4.49, 7.98, 1.96], [4.49, 7.98, 23.66], [4.49, 1.36, 24.31], [7.48, 4.19, 0.0], [7.48, 1.36, 1.3], [7.48, 7.98, 1.96], [7.48, 7.98, 23.66], [7.48, 1.36, 24.31], [0.0, 3.26, 2.1], [-0.0, 0.38, 3.08], [-0.0, 7.07, 4.05], [-0.0, 4.21, 5.0], [-0.0, 1.37, 5.92], [-0.0, 8.01, 6.9], [-0.0, 5.18, 7.81], [-0.0, 2.33, 8.77], [0.03, 9.0, 9.76], [-0.0, 6.14, 10.73], [0.01, 3.35, 11.53], [-0.02, 0.62, 12.9], [-0.0, 3.5, 14.1], [-0.02, 6.27, 14.89], [0.0, 9.13, 15.89], [0.0, 2.45, 16.87], [0.01, 5.29, 17.79], [0.01, 8.11, 18.7], [0.0, 1.45, 19.7], [0.0, 4.28, 20.62], [0.0, 7.12, 21.56], [0.0, 0.41, 22.53], [0.0, 3.27, 23.52], [2.99, 3.26, 2.1], [2.99, 0.38, 3.08], [2.99, 7.07, 4.03], [2.99, 4.21, 4.99], [2.99, 1.38, 5.91], [2.99, 8.0, 6.86], [2.99, 5.17, 7.8], [2.99, 2.3, 8.76], [3.0, 8.96, 9.63], [3.0, 6.04, 10.62], [3.0, 3.32, 11.51], [3.0, 0.82, 13.06], [3.0, 3.52, 14.11], [3.0, 6.36, 14.79], [3.0, 9.13, 15.85], [3.0, 2.47, 16.87], [3.0, 5.3, 17.77], [3.0, 8.11, 18.69], [3.0, 1.46, 19.7], [2.99, 4.29, 20.61], [2.99, 7.12, 21.56], [2.99, 0.41, 22.52], [2.99, 3.27, 23.52], [5.99, 3.26, 2.1], [5.99, 0.38, 3.08], [5.99, 7.07, 4.05], [5.99, 4.21, 5.0], [5.99, 1.37, 5.92], [5.99, 8.01, 6.9], [5.99, 5.18, 7.81], [5.99, 2.33, 8.77], [5.96, 9.0, 9.76], [5.99, 6.14, 10.73], [5.98, 3.35, 11.53], [6.02, 0.62, 12.9], [5.99, 3.5, 14.1], [6.01, 6.27, 14.89], [5.99, 9.13, 15.89], [5.99, 2.45, 16.87], [5.98, 5.29, 17.79], [5.98, 8.11, 18.7], [5.99, 1.45, 19.7], [5.99, 4.28, 20.62], [5.99, 7.12, 21.56], [5.99, 0.41, 22.53], [5.99, 3.27, 23.52], [1.5, 5.17, 3.09], [1.49, 2.34, 4.01], [1.5, 8.93, 4.99], [1.5, 6.13, 5.92], [1.5, 3.26, 6.91], [1.48, 0.45, 7.84], [1.47, 7.07, 8.84], [1.47, 4.2, 9.72], [1.53, 1.34, 10.88], [1.5, 5.32, 12.76], [1.32, 8.19, 13.92], [1.46, 1.6, 14.88], [1.51, 4.41, 15.86], [1.51, 7.19, 16.74], [1.52, 0.56, 17.76], [1.5, 3.37, 18.72], [1.5, 6.21, 19.68], [1.5, 8.99, 20.61], [1.5, 2.39, 21.61], [1.5, 5.2, 22.52], [4.49, 5.17, 3.09], [4.49, 2.34, 4.01], [4.49, 8.93, 4.99], [4.49, 6.12, 5.92], [4.49, 3.26, 6.9], [4.51, 0.45, 7.84], [4.52, 7.07, 8.84], [4.52, 4.2, 9.72], [4.46, 1.34, 10.88], [4.49, 5.32, 12.77], [4.67, 8.19, 13.92], [4.53, 1.6, 14.88], [4.48, 4.41, 15.86], [4.48, 7.19, 16.74], [4.47, 0.56, 17.76], [4.49, 3.37, 18.72], [4.49, 6.21, 19.68], [4.49, 8.99, 20.61], [4.49, 2.39, 21.61], [4.49, 5.2, 22.52], [7.48, 5.16, 3.09], [7.48, 2.34, 4.01], [7.48, 8.93, 5.0], [7.48, 6.13, 5.92], [7.48, 3.26, 6.91], [7.48, 0.43, 7.91], [7.48, 7.07, 8.85], [7.49, 4.28, 9.77], [7.48, 1.43, 10.82], [7.49, 8.11, 11.51], [7.49, 5.29, 12.77], [7.49, 8.22, 14.09], [7.49, 1.58, 14.8], [7.49, 4.36, 15.89], [7.49, 7.17, 16.79], [7.48, 0.56, 17.78], [7.48, 3.37, 18.73], [7.48, 6.21, 19.68], [7.48, 8.99, 20.61], [7.48, 2.38, 21.61], [7.48, 5.2, 22.52], [2.99, 8.07, 12.0]]}, "notes_on_the_results": {"doubts": ["For W in place of Al, with one Al vacancy, at the boundary: its route along [1-30] passes a form with an atom on another element's site, and such routes weren't sought systematically.", "For W in place of Al, with one Al vacancy, at the boundary: the final single point at its highest point along [001] is magnetic, which lowers it by 0.10 eV in r²SCAN, and it wasn't relaxed in that state."]}, "run_times": ["search for forms and paths on the learned potential PET-MAD, 2 runs (155 atoms): 1,108 to 1,253 s each on 16 vCPUs (Intel Xeon).", "force constants on the learned potential PET-MAD, from which DFT's optimiser starts, 12 runs (155 atoms): 39 to 243 s each on 8 vCPUs (AMD EPYC, Intel Xeon).", "r²SCAN relaxations of forms, paths and saddles in the DFT code, 17 runs (155 atoms): 12 to 223 s each on one H100.", "search for forms and paths on the learned potential PET-MAD, 15 runs (127 to 155 atoms): 2 to 838 s each on 8 vCPUs (AMD EPYC, Intel Xeon).", "r²SCAN single point, with a search for lower electronic states, in the DFT code, 8 runs (127 to 155 atoms): 40 to 71 s each on one H100.", "PBEsol stresses of the perfect crystal, for its lattice, in the DFT code (2 atoms): 8 s on 16 vCPUs (AMD EPYC).", "PBEsol single point, with a search for lower electronic states, in the DFT code, 5 runs (127 to 155 atoms): 18 to 37 s each on one H100.", "RPBE stresses of the perfect crystal, for its lattice, in the DFT code (2 atoms): 8 s on 16 vCPUs (AMD EPYC).", "RPBE single point, with a search for lower electronic states, in the DFT code, 5 runs (127 to 155 atoms): 19 to 25 s each on one H100.", "r²SCAN single point, with a search for lower electronic states, in the DFT code, 2 runs (128 to 156 atoms): 322 to 903 s each on 16 vCPUs (AMD EPYC).", "PBEsol single point, with a search for lower electronic states, in the DFT code (156 atoms): 20 s on one H200.", "RPBE single point, with a search for lower electronic states, in the DFT code (156 atoms): 16 s on one H200.", "r²SCAN relaxations of forms, paths and saddles in the DFT code, 3 runs (127 atoms): 432 to 2,486 s each on 8 vCPUs (AMD EPYC, AMD EPYC 9755, Intel Xeon 6975P-C).", "PBEsol single point, with a search for lower electronic states, in the DFT code (128 atoms): 93 s on 16 vCPUs (AMD EPYC).", "RPBE single point, with a search for lower electronic states, in the DFT code (128 atoms): 83 s on 16 vCPUs (AMD EPYC)."]}